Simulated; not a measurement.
{"formula": "CsSn2Br5", "space_group": "I4/mcm", "property": "lattice thermal conductivity", "of": {"temperature_K": 300}, "method": {"name": "harmonic phonons by finite displacements in r²SCAN+rVV10", "program": "Our DFT code for the forces and phonopy 4.13 for the interpolation, with our own scripts for the force constants and sums", "known_error": "In our tests of r²SCAN, 11 of 136 crystals with a measured structure had an imaginary mode, and in 7 crystals whose lowest mode was at 20i to 73i cm⁻¹, VASP's lay within 9 cm⁻¹ of it."}, "notes": ["Wavevectors q are in the reciprocal axes of the conventional cell.", "The values leave out spin–orbit coupling.", "The remaining notes are on the crystal's structure and ground state.", "The gap of a halide in r²SCAN+rVV10 is typically 25 to 35% too narrow, by our tests."], "caution": "Some of these results are doubtful; see the notes after them.", "values": {"conductivity_W_per_m_K": null}, "structure": {"cell": {"a": 8.443, "c": 15.165}, "sites": [["Cs", "4a", 0, 0, 0.25], ["Sn", "8h", 0.1818, 0.6818, 0], ["Br", "4c", 0, 0, 0], ["Br", "16l", 0.1582, 0.6582, 0.3698]], "relaxed_in": "r²SCAN+rVV10", "starting_structure": "a measured one from the Crystallography Open Database"}, "ground_state": {"method": "r²SCAN+rVV10", "program": "our DFT code", "energy_above_hull_meV_per_atom": 0, "magnetic_order": "none"}, "notes_on_the_results": {"notes": ["No conductivity was calculated, since the Boltzmann equation needs every phonon to be real.", "There are imaginary modes at 3 of the 4 wavevectors that were calculated. The lowest calculated mode is 32i cm⁻¹ at q = (1/2, 1/2, 0). It has 84% of its kinetic energy on Sn and 16% on Br, and moves the atoms mostly perpendicular to c. Sn moves furthest. So the crystal would distort at 0 K, unless zero-point motion prevents it. Heat can make such a structure stable, which harmonic phonons can't show."]}, "run_times": {"this_property": ["Our DFT code, r²SCAN+rVV10 single point (16 atoms, 4×4×4 k-mesh): 23 s on 4 vCPUs (AMD EPYC).", "Our DFT code, r²SCAN+rVV10 single point, 35 runs: from 12 s (16 atoms, 4×4×4 k-mesh) to 40 s (32 atoms, 32 k-points) on 16 vCPUs (AMD EPYC), summing to 17 min.", "Our DFT code, r²SCAN DFPT permittivity and Born charges with their ground state (16 atoms, 32 k-points, further k-points of its own for the field's response): 22 s on 16 vCPUs (AMD EPYC).", "phonopy, phonon spectrum and thermal properties from given force constants (16 atoms): 3 s on 4 vCPUs (AMD EPYC).", "phonopy, phonon density of states from given force constants (16 atoms): 2 s on 4 vCPUs (AMD EPYC).", "Together these used 4.7 vCPU-hours."]}}